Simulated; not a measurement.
{"formula": "Y6NiBr10", "space_group": "P-1", "property": "Seebeck coefficient against doping and temperature", "of": {"carriers": "electrons"}, "method": {"name": "Boltzmann equation at a constant relaxation time, on r²SCAN's bands with spin–orbit coupling and without rVV10", "program": "The DFT code and BoltzTraP2 26.3.1", "known_error": "In our tests on 18 doped crystals with gaps under 1 eV in r²SCAN, it missed 76 measured coefficients by 24 μV/K in the median, and nine in ten by under 100. Our checks add no k-points between the lines that a note describes, so a value can occasionally be off by several times what they show, above all where many bands cross near an edge, as in a supercell."}, "notes": ["The undoped values hang on the gap, and the coefficient above all on the assumption that electrons and holes have the same relaxation time. At 300 K they hold only for a perfect crystal, since a real one's defects can outnumber so few carriers.", "Each mass is that of one parabolic band with as many electrons and the same conductivity or Seebeck coefficient. Those are of the electrons alone, and count the undoped crystal's own among them.", "The values without an axis are for grains of all orientations side by side. In so low a symmetry the axes are the conductivity's principal ones, which are found anew at each doping and temperature.", "While one sign of carrier conducts, the coefficient depends on how the relaxation time changes with energy, and not on its length. The second set of values has scattering in proportion to the density of states, which in doped crystals missed measurements by more, nearly always falling short, and sometimes had the wrong sign.", "The highest power factor is sought among the dopings of 10¹⁷ to 10²¹ per cm³ that give the coefficient the carriers' own sign, and leave the Fermi level within 0.5 eV of the gap.", "Doping only moves the Fermi level in the static crystal's bands, which is crude at 10²¹ per cm³. Phonon drag and polarons are left out, and whether the crystal can be so doped or so heated isn't calculated."], "caution": "Some of these results are doubtful; see the notes after them.", "values": {"net_doping_per_cm3": [1e+18, 1e+19, 1e+20, 1e+21], "seebeck_coefficient_microvolt_per_K": {"300 K": [-548, -354, -182, -55], "600 K": [-474, -455, -266, -92], "900 K": [-270, -336, -303, -119]}, "seebeck_coefficient_with_scattering_by_density_of_states_microvolt_per_K": {"300 K": [-450, -256, -98, -27], "600 K": [-464, -372, -190, -54], "900 K": [-297, -324, -242, -78]}, "seebeck_coefficient_by_axis_microvolt_per_K": {"best conducting": {"300 K": [-536, -341, -171, -59], "600 K": [-516, -446, -258, -98], "900 K": [-284, -366, -302, -127]}, "second": {"300 K": [-542, -348, -183, -55], "600 K": [-450, -462, -274, -91], "900 K": [-259, -313, -307, -116]}, "third": {"300 K": [-606, -408, -210, -49], "600 K": [-425, -460, -269, -82], "900 K": [-261, -314, -295, -108]}}, "conductivity_over_relaxation_time_1e18_per_ohm_m_s": {"300 K": [0.035, 0.34, 3.3, 25], "600 K": [0.047, 0.29, 2.8, 22], "900 K": [0.38, 0.48, 2.3, 19]}, "conductivity_over_relaxation_time_by_axis_1e18_per_ohm_m_s": {"best conducting": {"300 K": [0.052, 0.52, 4.7, 32], "600 K": [0.062, 0.39, 3.7, 29], "900 K": [0.47, 0.61, 3.1, 25]}, "second": {"300 K": [0.036, 0.36, 3.3, 28], "600 K": [0.051, 0.3, 2.9, 24], "900 K": [0.44, 0.55, 2.6, 21]}, "third": {"300 K": [0.015, 0.16, 1.8, 14], "600 K": [0.029, 0.17, 1.6, 12], "900 K": [0.23, 0.29, 1.4, 10]}}, "undoped_seebeck_coefficient_microvolt_per_K": {"300 K": -381, "600 K": -296, "900 K": -259}, "undoped_seebeck_coefficient_with_scattering_by_density_of_states_microvolt_per_K": {"300 K": -707, "600 K": -385, "900 K": -292}, "undoped_seebeck_coefficient_by_axis_microvolt_per_K": {"best conducting": {"300 K": -514, "600 K": -295, "900 K": -261}, "second": {"300 K": null, "600 K": -292, "900 K": -260}, "third": {"300 K": -367, "600 K": -306, "900 K": -253}}, "undoped_conductivity_over_relaxation_time_1e18_per_ohm_m_s": {"300 K": 4e-05, "600 K": 0.033, "900 K": 0.37}, "undoped_conductivity_over_relaxation_time_by_axis_1e18_per_ohm_m_s": {"best conducting": {"300 K": 5.1e-05, "600 K": 0.041, "900 K": 0.46}, "second": {"300 K": 4.4e-05, "600 K": 0.037, "900 K": 0.43}, "third": {"300 K": 2.6e-05, "600 K": 0.021, "900 K": 0.22}}, "undoped_carriers_of_each_sign_per_cm3": {"300 K": 780000000000000.0, "600 K": 8.4e+17, "900 K": 1.2e+19}, "fermi_level_above_the_conduction_band_bottom_eV": {"300 K": [-0.09, -0.03, 0.04, 0.18], "600 K": [-0.24, -0.14, -0.01, 0.17], "900 K": [-0.25, -0.22, -0.08, 0.14]}, "conductivity_mass_in_electron_masses": {"300 K": [0.81, 0.82, 0.86, 1.1], "600 K": [0.99, 0.99, 1.0, 1.3], "900 K": [1.2, 1.2, 1.2, 1.5]}, "seebeck_mass_in_electron_masses": {"300 K": [1.5, 1.6, 1.8, 1.9], "600 K": [1.8, 1.8, 1.8, 1.6], "900 K": [1.7, 1.7, 1.7, 1.5]}, "highest_power_factor_over_relaxation_time_1e10_W_per_m_K2_s": {"300 K": 12, "600 K": 26, "900 K": 32}, "doping_at_that_power_factor_per_cm3": {"300 K": 2e+20, "600 K": 4e+20, "900 K": 5e+20}, "seebeck_coefficient_at_that_power_factor_microvolt_per_K": {"300 K": -130, "600 K": -164, "900 K": -180}, "gap_of_these_bands_eV": 0.58}, "structure": {"cell": {"a": 7.186, "b": 8.978, "c": 8.983, "alpha": 108.51, "beta": 97.21, "gamma": 105.97}, "sites": [["Y", "2i", 0.0253, 0.6999, 0.9053], ["Y", "2i", 0.1215, 0.0418, 0.7513], ["Y", "2i", 0.3638, 0.1378, 0.1791], ["Ni", "1a", 0, 0, 0], ["Br", "2i", 0.0887, 0.3715, 0.8194], ["Br", "2i", 0.2064, 0.7315, 0.6402], ["Br", "2i", 0.2662, 0.0862, 0.4654], ["Br", "2i", 0.3684, 0.4676, 0.2777], ["Br", "2i", 0.4493, 0.8165, 0.0892]], "relaxed_in": "r²SCAN+rVV10", "starting_structure": "a calculated one from the Materials Project"}, "ground_state": {"method": "r²SCAN+rVV10", "program": "dft", "energy_above_hull_meV_per_atom": 0, "magnetic_order": "none"}, "notes_on_the_results": {"notes": ["The undoped crystal's own electrons and holes change the coefficient by 10 μV/K or more up to 10¹⁸ per cm³ at 600 K and up to 10¹⁹ at 900 K, and the second set's often at heavier doping and lower temperature too. Those values hang on the gap, and on giving electrons and holes the same relaxation time. r²SCAN usually makes a gap too narrow. HSE06 gives these bands a gap of 0.86 eV.", "The bands have a gap of 0.58 eV, against a gap of 0.58 eV without spin–orbit coupling.", "Within 0.3 eV of their bottom, the conduction bands have minima at the zone-boundary point k = (0.5, −0.5, 0) (one valley), at the zone-boundary point k = (0, 0, 0.5) (one valley, 0.04 eV higher), at the zone-boundary point k = (0.5, −0.5, 0.5) (one valley, 0.06 eV higher) and at a point near k = (−0.45, 0.56, 0.15) (2 valleys, 0.17 eV higher). Here k is in the reciprocal axes of the conventional cell. Valleys with a barrier of under 15 meV between them count as one. Where two bands cross, the interpolation can make the crossing look like a valley.", "The sums count the calculated bands' states within 1.2 eV of the band edges, with BoltzTraP2's limit on the Fermi function's argument (fd._FD_XMAX) set to 60. For the second set, our script finds the mean squared velocity at each energy in bins of 0.005 meV, on up to eight randomly shifted k-meshes.", "BoltzTraP2 interpolated the bands from 852 k-points that symmetry leaves distinct, and misses further points near the edges by about 1 meV. The crystal's lattice planes lie up to 8.3 Å apart, so each k-point near a band edge was put on a line of 16 across the zone, at right angles to those planes. As a check, the sums were repeated with lines of half as many, and with a Fourier series that is smoother from one line to the next, each time with other random shifts. That changes the given tables of Seebeck coefficients and conductivities by 5% or less, with a coefficient's size taken as at least 86 μV/K and at most 500. Any that it changes by over 5%, or doesn't give, is null, as is an axis's coefficient wherever its conductivity is. So is any mass or power factor that rests on one, or itself changes by over 10%, or whose best doping isn't settled.", "The remaining notes are on the crystal's structure and ground state.", "At its size, the gap in r²SCAN+rVV10 is typically 20 to 40% too narrow, by our tests, and can be under half the real one."]}, "run_times": {"this_property": ["r²SCAN single point, 2 runs (17 atoms): 11 s (36 k-points) and 15 s (96 k-points) on 16 vCPUs (AMD EPYC).", "r²SCAN single point with band energies, 3 runs (17 atoms, 48 k-points): from 11 s (bands at 15 k-points) to 25 s (bands at 155 k-points) on 16 vCPUs (AMD EPYC), summing to 54 s.", "r²SCAN+SOC single point with band energies, 4 runs (17 atoms, 36 k-points): from 47 s (bands at 34 k-points) to 2.9 min (bands at 150 k-points) on 16 vCPUs (Intel Xeon), summing to 6.8 min.", "r²SCAN+SOC single point with band energies, 3 runs (17 atoms, 36 k-points): from 2.1 min (bands at 171 k-points) to 2.5 min (bands at 172 k-points) on 16 vCPUs (Intel Xeon), summing to 7.1 min.", "BoltzTraP2, band interpolation and Boltzmann transport, 3 runs (17 atoms, 7 bands): from 8 s (532 irreducible k-points) to 11 s (852 irreducible k-points) on 4 vCPUs (AMD EPYC), summing to 28 s.", "BoltzTraP2, band interpolation and search for valleys (17 atoms, 7 bands, 343 irreducible k-points): 3 s on 4 vCPUs (Intel Xeon).", "Together these used 4.1 vCPU-hours."]}}